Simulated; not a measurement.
{"formula": "Ca4Mn2O7", "space_group": "Cmce", "property": "effective masses", "method": {"name": "r²SCAN+U without spin–orbit coupling or phonons, as the bare bands' conductivity masses, averaged over each edge's carriers at 300 K", "program": "The DFT code and BoltzTraP2 26.3.1"}, "notes": ["A carrier's mass is the harmonic mean over directions.", "The distance to the next band is the least at one k-point, among the states within 0.1 eV of the edge.", "The moments are held in their order, which a real crystal may have lost at 300 K. Another order, even of nearly the same energy, can halve or double a heavy mass.", "Values are capped at 50 mₑ. A heavier mass is only rough, and the interpolation's noise can make it far too light.", "These masses can depend strongly on the U, and with the same U two codes differed by a quarter in one of our tests. Real carriers in such a crystal may hop as small polarons, which are left out.", "Coordinates of k are in the reciprocal axes of the conventional cell.", "The remaining notes are on the crystal's structure and ground state.", "In our tests on oxides, the gap in r²SCAN with a U missed measured ones by 0.5 eV on average, and was about as often too wide as too narrow.", "r²SCAN+U can choose the wrong magnetic order, or give one to a crystal that really has none."], "caution": "Some of these results are doubtful; see the notes after them.", "values": {"electron_mass_mₑ": 26, "electron_masses_by_direction_mₑ": {"along c": 13, "along b": 32, "along a": "over 50"}, "electron_density_of_states_mass_mₑ": 22, "effective_density_of_conduction_states_at_300_K_per_cm3": 2.7e+21, "conduction_bottom_at": "near k = (0.67, 0.27, 0)", "distance_to_the_next_conduction_band_of_its_spin_eV": 0.0, "hole_mass_mₑ": 1.7, "hole_masses_by_direction_mₑ": {"along c": 0.85, "along b": 1.8, "along a": "over 50"}, "hole_density_of_states_mass_mₑ": 4.1, "effective_density_of_valence_states_at_300_K_per_cm3": 2.1e+20, "valence_top_at": "zone-boundary point k = (0.5, 0.5, 0)", "distance_to_the_next_valence_band_of_its_spin_eV": 0.52}, "structure": {"cell": {"a": 12.224, "b": 5.266, "c": 10.055}, "sites": [["Ca", "16g", 0.1516, 0.2128, 0.1246], ["Mn", "8f", 0, 0.2297, 0.376], ["O", "4a", 0, 0, 0], ["O", "8f", 0, 0.0853, 0.6998], ["O", "16g", 0.1604, 0.2297, 0.3809]], "relaxed_in": "r²SCAN+U (U = 1.7 eV on Mn)", "starting_structure": "a calculated one from the Materials Project"}, "ground_state": {"method": "r²SCAN+U", "program": "dft", "energy_above_hull_meV_per_atom": 28, "magnetic_order": "antiferromagnetic"}, "notes_on_the_results": {"notes": ["Electrons, whose edge lies at a point near k = (0.67, 0.27, 0): 12.6 mₑ along c, 31.7 along b and 190 along a, with a harmonic mean of 25.8. Their density-of-states mass, with all bands and valleys, is 22.5 mₑ. At the edge's own wavevector, the next band of its spin lies 0.11 eV higher. Among the states within 0.1 eV of the edge, that vertical distance falls to zero.", "Holes, whose edge lies at the zone-boundary point k = (0.5, 0.5, 0): 0.85 mₑ along c, 1.77 along b and 180 along a, with a harmonic mean of 1.72. Their density-of-states mass, with all bands and valleys, is 4.07 mₑ. At the edge's own wavevector, the next band of its spin lies 0.71 eV lower. Among the states within 0.1 eV of the edge, that vertical distance falls to about 0.52 eV.", "HSE06 puts the conduction bottom near k = (0.5, 0.17, 0), so the electrons' masses may differ from these."], "on_the_method": {"known_error": "We have no test on magnets or on bands as narrow as its electrons', whose masses depend strongly on the functional and the U, and whose real carriers often hop as small polarons."}}, "run_times": {"this_property": ["r²SCAN+U single point with band energies, 6 runs (26 atoms, 108 k-points, spin-polarised): from 33 s (bands at 2 k-points) to 2.5 min (bands at 320 k-points) on 16 vCPUs (AMD EPYC), summing to 9.7 min.", "BoltzTraP2, band interpolation and Boltzmann transport (26 atoms, 8 bands, 459 irreducible k-points): 6 s on 4 vCPUs (AMD EPYC).", "Together these used 2.6 vCPU-hours."]}}